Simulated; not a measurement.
{"formula": "RhPdGe", "space_group": "F-43m", "property": "plasma frequency and Fermi velocity", "method": {"name": "r²SCAN", "program": "The DFT code and BoltzTraP2 26.3.1", "known_error": "In our tests on 28 metals, its plasma frequencies missed the measured ones by 13% in the median and were mostly too high, most of all in the magnets Fe and FeSn, at 1.7 and 2.6 times the measured."}, "notes": ["BoltzTraP2 interpolated the bands from 145 irreducible k-points. The sums over the Fermi surface are at 300 K, without spin–orbit coupling. The plasma frequency is Drude's, unscreened. All electrons are taken to have one mean free path λ, which isn't calculated. Correlations that make electrons heavier are left out."], "caution": "The crystal's structure or ground state is in some doubt; see the notes after the results.", "structure": {"cell": {"a": 5.744}, "sites": [["Rh", "4a", 0, 0, 0], ["Pd", "4b", 0.5, 0.5, 0.5], ["Ge", "4c", 0.25, 0.25, 0.25]], "relaxed_in": "r²SCAN", "starting_structure": "a calculated one from the Alexandria database"}, "values": {"plasma_frequency_eV": 5.9, "rms_fermi_velocity_1e5_m_per_s": 6.94, "resistivity_times_mean_free_path_1e-16_ohm_m2": 11.2}, "ground_state": {"method": "r²SCAN", "program": "dft", "energy_above_hull_meV_per_atom": 23, "magnetic_order": "none"}, "notes_on_the_results": {"notes": ["On their own k-mesh, these sums have 0.44 states per eV and atom at the Fermi level.", "The remaining notes are on the crystal's structure and ground state.", "The crystal lies 23 meV per atom above another structure of this formula, one built by analogy with a form of MgRhGe, in space group Pnma."]}, "run_times": {"this_property": ["r²SCAN single point with band energies, 3 runs (3 atoms, 1,024 k-points): from 4 s (bands at 72 k-points) to 11 s (bands at 320 k-points) on 4 vCPUs, summing to 20 s.", "BoltzTraP2, band interpolation and Boltzmann transport, 2 runs (3 atoms, 4 bands): 8 s (145 irreducible k-points) and 10 s (72 irreducible k-points) on 4 vCPUs (AMD EPYC).", "Together these used 2.5 vCPU-minutes."]}}